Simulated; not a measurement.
{"formula": "BiCuOSe", "space_group": "P4/nmm", "property": "core-level binding energy in X-ray photoemission", "of": {"line": "Bi 4f7/2"}, "method": {"name": "HSE06 without the valence electrons' spin–orbit coupling, with a core electron taken out of one atom in a supercell of 64 atoms, and the valence electrons relaxed (ΔSCF)", "program": "dft", "known_error": "In our tests without moments, this calculation in HSE06 put 15 measured lines of elements past Ti too low by 0.4 to 2.8 eV, so only differences between one element's crystals should be set against measurements."}, "notes": ["The hole leaves the supercell charged. The DFT code adds 0.16 eV for its periodic images, with the electrons' permittivity of 11.7 to 13.5 that it gives in r²SCAN.", "Counted from the valence band's top, an energy tells as much of that top as of the atom's charge, and a spectrum that is counted from the Fermi level would lie higher.", "The energies are the calculation's own, with no measured line to set their scale. In the supercell, the DFT code's search for a lower state of the electrons was off. Satellites, vibrations and surfaces are left out.", "The remaining notes are on the crystal's structure and ground state.", "The ground state's two gaps alone don't show whether spin–orbit coupling has inverted the bands.", "r²SCAN puts Cu's and Ag's filled d levels too high, so such a compound's gap is typically 0.6 to 1.1 eV too narrow, and can close.", "With spin–orbit coupling a gap in r²SCAN is usually too narrow, unless the bands are inverted, so it needn't be nearer the real one than the gap without."], "structure": {"origin_choice": 2, "cell": {"a": 3.916, "c": 9.035}, "sites": [["Bi", "2c", 0.25, 0.25, 0.3612], ["Cu", "2a", 0.75, 0.25, 0], ["O", "2b", 0.75, 0.25, 0.5], ["Se", "2c", 0.25, 0.25, 0.8276]], "relaxed_in": "r²SCAN", "starting_structure": "a calculated one from the Materials Project"}, "values": {"binding_energy_from_the_valence_band_top_eV": 157.1, "counted_from": "the valence band's top"}, "ground_state": {"method": "r²SCAN", "program": "dft", "energy_above_hull_meV_per_atom": 0, "magnetic_order": "none"}, "notes_on_the_results": {"notes": ["The same calculation in plain r²SCAN gives 158.67 eV. Part of that difference is the core's own, and alike in all of the element's crystals."]}, "run_times": {"this_property": ["HSE06 single point (8 atoms, 64 k-points): 11 s on 16 vCPUs (AMD EPYC).", "r²SCAN DFPT permittivity and Born charges with their ground state (8 atoms, 256 k-points, 1,014-point k-mesh for the density and further k-points of its own for the field's response): 49 s on 16 vCPUs (AMD EPYC).", "pydefect, image-charge correction: 2 s on 4 vCPUs (Intel Xeon).", "HSE06 ΔSCF core-level binding energy from a ground state and a spin-polarised core-hole run (64 atoms, 2×2×2 k-mesh): 62 min on 32 vCPUs (AMD EPYC).", "r²SCAN single point (8 atoms, 64 k-points): 5 s on 4 vCPUs (AMD EPYC).", "r²SCAN ΔSCF core-level binding energy from a ground state and a spin-polarised core-hole run (64 atoms, 2×2×2 k-mesh): 53 s on 16 vCPUs (AMD EPYC).", "Together these used 34 vCPU-hours."]}}